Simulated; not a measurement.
{"formula": "Ga5As3S3", "space_group": "Pmm2", "property": "electric field gradients and quadrupole couplings", "method": {"name": "r²SCAN", "program": "dft", "known_error": "In our tests on 74 crystals, 83 quadrupole couplings of various elements lay typically 10% from the measured ones, and within 25% four times in five, though small ones can be far off."}, "notes": ["The gradients are for atoms at rest. Vzz is the tensor's principal value of largest size. A coupling is the size of eQVzz/h, for the isotope's tabulated quadrupole moment Q (Stone, IAEA, INDC(NDS)-0833, 2021). A site's number counts its element's sites in the structure's order.", "The remaining notes are on the crystal's structure and ground state.", "The gap in r²SCAN is typically 20 to 30% too narrow, by our tests."], "structure": {"cell": {"a": 3.884, "b": 11.606, "c": 5.577}, "sites": [["Ga", "1a", 0, 0, 0], ["Ga", "2g", 0, 0.3454, 0.0274], ["Ga", "2h", 0.5, 0.1748, 0.5042], ["As", "1c", 0.5, 0, 0.2597], ["As", "2g", 0, 0.1767, 0.7627], ["S", "1b", 0, 0.5, 0.7964], ["S", "2h", 0.5, 0.3401, 0.2738]], "relaxed_in": "r²SCAN", "starting_structure": "a calculated one, made by putting other elements into a structure from the Materials Project or the Crystallography Open Database and relaxing it with the learned potential PET-OMat"}, "values": {"sites": {"Ga1": {"Vzz_1e21_V_per_m2": -0.22, "asymmetry": 0.02, "isotope": "69Ga", "quadrupole_coupling_size_MHz": 0.912, "highest_NQR_line_MHz": 0.456}, "Ga2": {"Vzz_1e21_V_per_m2": -6.61, "asymmetry": 0.13, "isotope": "69Ga", "quadrupole_coupling_size_MHz": 27.3, "highest_NQR_line_MHz": 13.7}, "Ga3": {"Vzz_1e21_V_per_m2": 2.26, "asymmetry": 0.31, "isotope": "69Ga", "quadrupole_coupling_size_MHz": 9.36, "highest_NQR_line_MHz": 4.75}, "As1": {"Vzz_1e21_V_per_m2": -2.09, "asymmetry": 0.45, "Vzz_axis": "along a", "isotope": "75As", "quadrupole_coupling_size_MHz": 15.7, "highest_NQR_line_MHz": 8.12}, "As2": {"Vzz_1e21_V_per_m2": -1.74, "asymmetry": 0.5, "Vzz_axis": "along a", "isotope": "75As", "quadrupole_coupling_size_MHz": 13.1, "highest_NQR_line_MHz": 6.81}, "S1": {"Vzz_1e21_V_per_m2": -14.9, "asymmetry": 0.55, "isotope": "33S", "quadrupole_coupling_size_MHz": 25.0, "highest_NQR_line_MHz": 13.1}, "S2": {"Vzz_1e21_V_per_m2": -11.0, "asymmetry": 0.16, "isotope": "33S", "quadrupole_coupling_size_MHz": 18.5, "highest_NQR_line_MHz": 9.3}}}, "ground_state": {"method": "r²SCAN", "program": "dft", "energy_above_hull_meV_per_atom": 20, "magnetic_order": "none"}, "notes_on_the_results": {"notes": ["By Löwdin's projections, As1's p orbital along the axis of Vzz holds 1.23 electrons, and the two across it 1.21 each on average; As2's p orbital along the axis of Vzz holds 1.22 electrons, and the two across it 1.22 each on average. These counts move charge from anions to cations, so they compare only between sites with like neighbours, and to about 0.03 electron. In our tests an imbalance of under 0.2 electron followed the gradient poorly."]}, "run_times": {"this_property": ["r²SCAN single point with electric field gradients (11 atoms, 160 k-points): 30 s on 4 vCPUs (AMD EPYC).", "r²SCAN single point (11 atoms, 160 k-points): 32 s on 4 vCPUs (AMD EPYC).", "Together these used 4.1 vCPU-minutes."]}}